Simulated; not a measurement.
{"formula": "TiMo2Ge6", "space_group": "C222", "property": "orbital make-up of the electronic states", "method": {"name": "r²SCAN, with Löwdin's projections of the states", "program": "our DFT code", "known_error": "In our tests on 61 crystals, our DFT code and VASP agreed within 0.05 eV on a centre and 1 point on a share nine times in ten, but another choice of orbitals often changes a share by 10 to 60% of itself, and typically moves a centre by 0.1 eV, or by 0.3 for an early metal's d and 0.7 for a metal's p."}, "notes": ["Our DFT code projects the states on free atoms' orbitals, made orthogonal by Löwdin's method, and our own script averages over energy, so counts and shares are approximate.", "A shell's centre is the mean energy of the middle 80% of its filled states, over all its element's atoms, and its marks are the means around their 10% and 90% points. Its count includes its share of the bonds, so a formally empty shell has one too.", "Energies are from the Fermi level, and states are counted down to −17 eV. A shell may have gaps between its marks, so its centre is a mean and needn't be a level. Weight in a distant band can pull a mark far out, and the centre too.", "Densities of states are of both spins, and are converged to about 5%, except beside narrow peaks and in dips. Those at the Fermi level are averaged over about 0.1 eV, so beside a steep edge they take in its tail.", "The rest of the states lies in shells that aren't named, such as most elements' outer s, or in no orbital, as between the atoms. Most metals' empty p shells aren't projected on, so their neighbours' counts and shares take in part of that weight."], "structure": {"cell": {"a": 4.897, "b": 8.425, "c": 6.66}, "sites": [["Ti", "2a", 0, 0, 0], ["Mo", "4k", 0.25, 0.25, 0.6699], ["Ge", "4g", 0, 0.3394, 0], ["Ge", "8l", 0.2512, 0.0846, 0.3331]], "relaxed_in": "r²SCAN", "starting_structure": "a calculated one, made by putting other elements into a structure from the Materials Project or the Crystallography Open Database and relaxing it with the learned potential PET-OMat"}, "values": {"filled_shells": {"Ti 3d": {"electrons_per_atom": 3.1, "centre_eV": -2.12, "lower_mark_eV": -6.3, "upper_mark_eV": -0.4}, "Mo 4d": {"electrons_per_atom": 5.5, "centre_eV": -2.81, "lower_mark_eV": -6.9, "upper_mark_eV": -0.8}, "Ge 4s": {"electrons_per_atom": 1.3, "centre_eV": -9.13, "lower_mark_eV": -12.7, "upper_mark_eV": -3.6}, "Ge 4p": {"electrons_per_atom": 2.6, "centre_eV": -4.52, "lower_mark_eV": -10.1, "upper_mark_eV": -1.7}}, "states_at_the_fermi_level_per_eV_per_atom": 0.32, "mean_states_per_eV_per_atom_in_ranges_from_the_fermi_level": {"−1.5 to 0 eV": 0.34, "−0.3 to 0 eV": 0.3, "0 to 0.3 eV": 0.43, "0 to 1.5 eV": 0.48}, "shares_at_the_fermi_level_percent": {"Mo 4d": 45, "Ti 3d": 34, "Ge 4p": 15, "Ge 4s": 3, "the rest": 2}, "states_at_the_fermi_level_per_eV_per_atom_of_its_element": {"Ti 3d": 0.97, "Mo 4d": 0.65, "Ge 4s": 0.016, "Ge 4p": 0.073}}, "ground_state": {"method": "r²SCAN", "program": "our DFT code", "energy_above_hull_meV_per_atom": 68, "magnetic_order": "none"}, "notes_on_the_results": {"notes": ["Within 1.5 eV of the Fermi level the density of states, per eV and atom and averaged over about 0.1 eV, is highest (0.80) at +1.45 eV. Within 1.5 eV of the Fermi level it is lowest (0.26) at −0.80 eV."]}, "run_times": {"this_property": ["Our DFT code, r²SCAN single point with density of states (9 atoms, 486 k-points, 2,560-point k-mesh for the density of states): 46 s on 16 vCPUs (AMD EPYC)."]}}